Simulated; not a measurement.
{"formula": "Ba2YCu3O7", "space_group": "Pmmm", "property": "relaxed structure and ground state", "method": {"name": "LAK", "program": "VASP 6.6.1", "in_general": "The crystal is relaxed with density functional theory in VASP, a plane-wave PAW code, using LAK, a meta-GGA functional, with spin. DFT starts from a learned potential's guess (PET-MAD or PET-OMat) where that lies near the starting structure, and from the starting structure too where the guess goes far. A few collinear magnetic orders are tried wherever a moment survives, and the relaxation keeps the starting symmetry unless such an order lowers it. All this is at 0 K, for perfectly ordered crystals, without zero-point energy, spin–orbit coupling, a Hubbard U or long-range dispersion forces. VASP gives the energies, forces and stresses, and our own optimiser moves the atoms and the cell, with the stress corrected for the finite cutoff.", "caveats": ["The ground state's runs didn't search the filling of the open d or f shell, so a state of lower energy, perhaps with a gap, may have been missed."]}, "caution": "Some of these results are doubtful; see the notes after them.", "structure": {"cell": {"a": 3.864, "b": 3.918, "c": 11.865}, "sites": [["Ba", "2q", 0, 0, 0.3172], ["Y", "1a", 0, 0, 0], ["Cu", "1h", 0.5, 0.5, 0.5], ["Cu", "2t", 0.5, 0.5, 0.1442], ["O", "1d", 0.5, 0, 0.5], ["O", "2r", 0, 0.5, 0.1209], ["O", "2s", 0.5, 0, 0.1212], ["O", "2t", 0.5, 0.5, 0.3428]], "relaxed_in": "LAK", "starting_structure": "a measured one from the Crystallography Open Database", "before_relaxation": {"space_group": "Pmmm", "cell": {"a": 3.814, "b": 3.881, "c": 11.639}, "sites": [["Ba", "2q", 0, 0, 0.3173], ["Y", "1a", 0, 0, 0], ["Cu", "1h", 0.5, 0.5, 0.5], ["Cu", "2t", 0.5, 0.5, 0.1455], ["O", "1d", 0.5, 0, 0.5], ["O", "2r", 0, 0.5, 0.1225], ["O", "2s", 0.5, 0, 0.123], ["O", "2t", 0.5, 0.5, 0.3412]]}}, "values": {"volume_Å3_per_atom": 13.82, "density_g_per_cm3": 6.16, "formation_energy_eV_per_atom": -2.097, "band_gap_eV": 0.0, "magnetic_order": "antiferromagnetic", "net_spin_moment_μB_per_formula_unit": 0.0, "largest_atomic_spin_moment_μB": 0.53}, "measured": ["Measured at an unlisted temperature: a = 3.814 Å, b = 3.881 Å and c = 11.639 Å (Capponi et al., Europhysics Letters (EPL), 1987; COD 1001455). The relaxed volume is 4.3% larger. In the measured cell, the relaxed fractional coordinates put every atom within 0.03 Å of its measured place."], "notes_on_the_results": {"notes": ["Relaxed Ba₂YCu₃O₇: space group Pmmm, 13 atoms in the primitive cell, 13.82 Å³ per atom, 6.16 g/cm³", "Neighbours: Ba has 10 O at 2.77 to 3.04 Å. Y has 8 O (4 at 2.41 and 4 at 2.43 Å) [YO₈ cube]. Cu1 has 4 O (2 at 1.87 and 2 at 1.96 Å) [CuO₄ square]. Cu2 has 5 O (2 at 1.95, 2 at 1.98 and 1 at 2.36 Å) [CuO₅ square pyramid]. O1 has 2 Cu at 1.96 Å (180° apart) and 4 Ba at 2.90 Å. O2 and O3 have 2 Cu at 1.95 to 1.98 Å (164° apart), 2 Y at 2.41 to 2.43 Å and 2 Ba at 3.02 to 3.04 Å. O4 has 2 Cu at 1.87 and 2.36 Å (180° apart) and 4 Ba at 2.77 Å. The shortest Y–Cu distance is 3.24 Å, Cu–Cu 3.42 Å, Ba–Cu 3.43 Å, Ba–Y 3.76 Å, Ba–Ba 3.86 Å and Y–Y 3.86 Å.", "Formation energy: −2.097 eV per atom, from bcc Ba (space group Im-3m), hcp Y (space group P6_3/mmc, ferromagnetic in LAK, unlike the real metal), fcc Cu (space group Fm-3m) and O₂ molecules.", "Magnetism: antiferromagnetic, with no net moment. Spins are opposed in all of the Cu2–Cu2 pairs at 3.42 Å and in all at 3.86 Å. The pairs that O bridges at over 140° are Cu–O–Cu at 3.86 Å (164°) and 3.92 Å (164°), all opposed. The moments within atomic spheres, whose radii are about 0.4 of each atom's shortest bond and so grow with it, are Cu2 ±0.53 μB.", "This is the lowest state found from 18 collinear starts. On the structure relaxed from parallel spins, rougher runs with fewer k-points give the states these energies in meV per magnetic atom, by the share of Cu2–Cu2 pairs that are opposed: none at 3.50 Å, all at 3.84 Å and all at 3.93 Å, −71; this order (all at 3.50 Å, all at 3.84 Å and all at 3.93 Å), −71; none at 3.50 Å, none at 3.84 Å and all at 3.93 Å, −25; all at 3.50 Å, none at 3.84 Å and all at 3.93 Å, −21; parallel, 0. With each relaxed and with the full k-points, this state lies 66 meV per magnetic atom below parallel spins. The order that is lowest in the list has no final run to set against this one, so the pattern of the opposed spins is in doubt. The list leaves out further states, from −14.4 up. The atoms that count as magnetic here are 2/3 of the Cu.", "Band gap (LAK): none, so it is a metal. The density of states at the Fermi level, averaged over about 0.1 eV, is 0.21 per eV per atom."], "on_the_method": {"caveats": ["The order that is lowest in the list has no final run to set against this one, so the pattern of the opposed spins is in doubt."]}}, "run_times": {"this_calculation": ["VASP, LAK single point, 9 runs (13 atoms, light settings): from 3.0 min (100 k-points) to 12 min (100 k-points, spin-polarised) on 4 vCPUs, summing to 60 min.", "VASP, LAK single point, 16 runs (spin-polarised): from 6.2 min (26 atoms, 48 k-points, light settings) to 25 min (26 atoms, 135 k-points) on 16 vCPUs, summing to 3.1 h.", "The learned potential PET-OMat, finite-difference Hessian to precondition DFT's relaxation, 2 runs: 8 s (26 atoms) and 12 s (13 atoms) on 4 vCPUs (AMD EPYC).", "VASP, LAK relaxation, 2 runs (spin-polarised): 14 min (13 atoms, 120 k-points, 5 steps) and 67 min (26 atoms, 64 k-points, 6 steps) on 16 vCPUs (AMD EPYC).", "VASP, LAK single point with band energies (26 atoms, 135 k-points, bands at 77 k-points, spin-polarised): 34 min on 32 vCPUs (AMD EPYC).", "Together these used 94 vCPU-hours."]}}